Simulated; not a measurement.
{"formula": "Ca2Au2ZnIn3", "space_group": "Cm", "property": "Bader charges", "method": {"name": "r²SCAN, with Bader's analysis of the density", "program": "our DFT code", "known_error": "In our tests on over 100 crystals, our DFT code's and VASP's mean charges of an element differed by 0.01 e in the median, and by about 0.3 e at most, in perchlorates, where our DFT code's match a calculation with all the electrons."}, "notes": ["Sites are numbered by element in the order of the structure's list, and are given only where an element's atoms differ by 0.05 e or more.", "A Bader charge is not an oxidation state: in a salt it's usually smaller, and in an alloy it also counts how the atoms share the space.", "Our own script averages the atoms' charges, and gives any maximum of the density on a bond between two like atoms of a non-metal or metalloid to those atoms.", "Electrons between the atoms, as in an electride, count as an atom's unless the density has a maximum there.", "The values leave out spin–orbit coupling."], "structure": {"cell": {"a": 10.551, "b": 4.538, "c": 7.542, "beta": 91.16}, "sites": [["Ca", "2a", 0, 0, 0], ["Ca", "2a", 0.1543, 0, 0.5293], ["Au", "2a", 0.2845, 0, 0.9895], ["Au", "2a", 0.8597, 0, 0.5186], ["Zn", "2a", 0.7148, 0, 0.8155], ["In", "2a", 0.4366, 0, 0.3068], ["In", "2a", 0.4525, 0, 0.7054], ["In", "2a", 0.7128, 0, 0.2]], "relaxed_in": "r²SCAN", "starting_structure": "a calculated one from the Open Quantum Materials Database"}, "values": {"mean_charges_e": {"Ca": 1.4, "Au": -1.35, "Zn": 0.01, "In": -0.03}, "charges_of_unlike_sites_e": {"In1": -0.04, "In2": -0.07, "In3": 0.01}, "mean_basin_volumes_Å3": {"Ca": 14.5, "Au": 28.3, "Zn": 18.4, "In": 25.5}}, "ground_state": {"method": "r²SCAN", "program": "our DFT code", "energy_above_hull_meV_per_atom": 17, "magnetic_order": "none"}, "run_times": {"this_property": ["Our DFT code, r²SCAN single point with Bader charges (8 atoms, 540 k-points): 15 s on 16 vCPUs (AMD EPYC)."]}}